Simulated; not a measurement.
{"formula": "BaSrCa2Ni", "space_group": "P4/mmm", "property": "optical response and colour of a metal", "method": {"name": "r²SCAN", "program": "dft", "known_error": "In our tests on 21 metals, its reflectance near 633 nm missed the measured one by 4 percentage points in the median, but by 19 to 28 in copper, TiN and AuAl₂, and in an earlier test by 38 in VN."}, "notes": ["The spectrum is that of independent particles, without local fields or spin–orbit coupling. The free electrons' damping isn't calculated, but taken as 0.1 eV. The transitions between bands are smeared by 0.1 eV, and their lifetimes, which would smooth peaks and dips, are left out.", "A reflectance is a flat surface's at normal incidence, and the colour is that of its mirror reflection in daylight. They and ε are means over polarisations. The film is free-standing and has that mean ε, and the sunlight is AM1.5G. The sphere is far smaller than the wavelength, and a value for a range is a mean over photon energy. The dip is the lowest clear local minimum from 390 to 750 nm, and its place is only rough.", "The lowest plasmon is taken as the first energy at which ε₁ rises through zero with an ε₂ under 2, or under 5 if that zero is sharp. The strongest peak of energy loss can lie far higher."], "values": {"unscreened_plasma_energy_of_free_electrons_eV": 2.94, "polarisation_of_plasmon_and_onset": "none, as they are those of the mean ε", "lowest_plasmon_eV": 5.35, "interband_onset_eV": null, "reflectance_percent": {"450 nm": 53, "550 nm": 59, "633 nm": 58, "650 nm": 58}, "permittivity_at_633_nm": {"ε1": -5.9, "ε2": 11}, "dip_in_reflectance": {"wavelength_nm": 430, "reflectance_percent": 52}, "interband_ε2": {"0.5 eV": 36, "0.75 eV": 37, "1 eV": 30, "1.25 eV": 19, "1.5 eV": 16, "2 eV": 10, "3 eV": 5.0, "5 eV": 1.8}, "plasmonic_quality_−ε1/ε2_at_633_nm": 0.56, "colour_CIELAB": {"L*": 81, "a*": -2, "b*": 4, "C*": 4}, "sunlight_absorbed_by_an_opaque_piece_percent": 39, "daylight_through_a_10_nm_film_percent": 42, "width_of_hyperbolic_range_eV": 0.0, "absorption_of_a_small_sphere_in_water_um2_per_um3": {"400 to 700 nm": 38, "700 to 1350 nm": 7.5}, "mean_interband_ε2_from_800_to_2500_nm": 28}, "structure": {"cell": {"a": 5.772, "c": 6.021}, "sites": [["Ba", "1a", 0, 0, 0], ["Sr", "1c", 0.5, 0.5, 0], ["Ca", "2e", 0, 0.5, 0.5], ["Ni", "1b", 0, 0, 0.5]], "relaxed_in": "r²SCAN", "starting_structure": "a calculated one from the Alexandria database"}, "ground_state": {"method": "r²SCAN", "program": "dft", "energy_above_hull_meV_per_atom": 88, "magnetic_order": "none"}, "notes_on_the_results": {"notes": ["The free electrons' plasma energy is 2.94 eV (3.0 across c and 2.9 along c). With the transitions between bands, the lowest plasmon lies at 5.35 eV, where the mean ε₁ rises through zero and ε₂, with the free electrons' part, is 1.6. By axis, the lowest plasmons are: 4.94 eV across c and 5.38 eV (a zero at 0.52 eV is too damped) along c.", "Up to 8 eV, the mean ε₂ of the transitions between bands has a local peak of 2.4 at 6.0 eV. It is already over 1 at 0.3 eV, the lowest energy that is looked at, so no onset is given. A clear window, in which it stays under 1 just above the plasmon, is looked for only where the plasmon lies under 5 eV.", "Between 0.5 and 5 eV, a small sphere of it in water absorbs with its most prominent peak at 3.64 eV, where its cross-section for each volume is 184 μm² per μm³ and ε is −3.0 + 1.8i. The sphere's plasmon needs ε₁ near −3.5 and a small ε₂.", "From 0.52 eV to 1.08 eV, ε₁ is negative for one polarisation and positive for another, and that is the widest of several such stretches. But to count as hyperbolic it has to be larger in size than ε₂ in both, and no such range is 0.05 eV wide. Within that stretch it comes nearest at 0.92 eV, where ε is −15 + 34i across c and 11 + 29i along c."]}, "run_times": {"this_property": ["r²SCAN single point with independent-particle optics (5 atoms, 288 k-points, 144-point k-mesh for the optics, 108 bands, k·p interpolation between the k-points): 59 s on 4 vCPUs (Intel Xeon)."]}}